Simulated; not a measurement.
{"formula": "Na2LaIrH8", "space_group": "P-3m1", "property": "refractive index and optical absorption", "method": {"name": "r²SCAN by independent particles, moved to HSE06's gap, without excitons, local fields, phonons or spin–orbit coupling", "program": "dft", "known_error": "In our tests on 54 crystals with direct gaps over 1.2 eV, it missed the refractive index measured below the gap by 3% on average, while Abbe numbers were about a quarter too high, and absorption near the edge was often only half the measured."}, "notes": ["If p, d or f levels of Ir form a band edge, spin–orbit coupling mixes them, which can shrink the spread between polarisations. r²SCAN misplaces the f levels of La, so the transitions from or to them are unreliable.", "If this gap lies between the filled and the empty d levels of Ir, excitations within that shell can absorb light far below it.", "The onsets share the error of HSE06's gap. In our tests on nine compounds of Pd, Pt or Ir without moments, none an oxide, fluoride or chloride, HSE06 missed the measured gap by 0.3 eV on average, either way.", "The remaining notes are on the crystal's structure and ground state.", "The gap in r²SCAN is typically 20 to 30% too narrow, by our tests."], "structure": {"cell": {"a": 4.851, "c": 6.417}, "sites": [["Na", "2d", "1/3", "2/3", 0.3716], ["La", "1a", 0, 0, 0], ["Ir", "1b", 0, 0, 0.5], ["H", "2d", "1/3", "2/3", 0.0231], ["H", "6i", 0.1575, 0.8425, 0.6576]], "relaxed_in": "r²SCAN", "starting_structure": "a calculated one from the Alexandria database"}, "values": {"refractive_index_at_long_wavelengths": 2.17, "electronic_permittivity": 4.7, "refractive_index_at_589_nm": 2.31, "refractive_index_at_589_nm_by_polarisation": {"across c": 2.29, "along c": 2.35}, "birefringence_at_long_wavelengths": 0.099, "birefringence_at_589_nm": 0.06, "abbe_number": 8.8, "onset_of_direct_absorption_at_1_per_μm_eV": 2.98, "onset_above_band_gap_eV": 0.09, "onset_of_direct_absorption_at_10_per_μm_eV": 3.02, "direct_absorption_at_589_nm_per_μm": 0, "efficiency_of_an_ideal_solar_cell_0.5_μm_thick_by_direct_absorption_percent": 4.7}, "ground_state": {"method": "r²SCAN", "program": "dft", "energy_above_hull_meV_per_atom": 54, "magnetic_order": "none"}, "notes_on_the_results": {"notes": ["Every transition is moved up by 0.34 eV, which makes the least direct gap 2.98 eV, as in HSE06. The band gap in HSE06 is 2.89 eV, and without phonons nothing is absorbed between the two.", "The transition across r²SCAN's least direct gap, at A, is allowed: its Kane energy 2|p|²/m is 6.47 eV, as a mean over polarisations (9.7 across c and 0.00 along c). That is summed over the 2 transitions within about 0.03 eV of the lowest.", "Some polarisation reaches 1 per μm at 2.98 eV, and at 3.76 eV all of them do, a spread of 0.78 eV. By axis, it is first reached at 2.98 eV across c and 3.76 eV along c.", "Up to 10 eV, the mean ε₂, smoothed by 0.1 eV, has peaks of 2.4 at 3.2 eV, 4.9 at 5.1 eV, 6.4 at 6.3 eV and 3.8 at 8.9 eV.", "Sunlight (AM1.5G) offers 2.5 mA/cm² above the band gap of 2.89 eV, of which a film 500 nm thick on a mirror, with no reflection at its front, absorbs 2.0 by direct transitions. With only the radiative loss of a perfect absorber with that gap, a film's efficiency would be 4.7%."]}, "run_times": {"this_property": ["HSE06 single point with band energies (12 atoms, 100 k-points, bands at 4 k-points): 18 s on 16 vCPUs (Intel Xeon).", "r²SCAN single point with independent-particle optics (12 atoms, 144 k-points, 76 bands, k·p interpolation between the k-points): 45 s on 4 vCPUs (Intel Xeon).", "r²SCAN single point with independent-particle optics (12 atoms, 144 k-points, 1 k-point for the optics, 35 empty bands): 16 s on 4 vCPUs (Intel Xeon).", "Together these used 8.9 vCPU-minutes."]}}